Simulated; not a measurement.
{"formula": "LiPmSe2", "space_group": "R-3m", "property": "band gap", "method": {"name": "HSE06, without phonons or spin–orbit coupling", "program": "our DFT code", "known_error": "In our tests on six semiconductors with 4f electrons in the core, HSE06's gap was narrower than the measured one, mostly an edge of absorption, by 0.35 eV on average and by up to 0.6."}, "notes": ["Real 4f levels can lie within the gap, and absorb light below it.", "Coordinates of k are in the reciprocal axes of the conventional cell.", "The remaining notes are on the crystal's structure and ground state.", "Pm is calculated as trivalent, with its 4f electrons held in the core, so their moment and levels are left out. Its PAW file is pslibrary's, regenerated with an added f projector that was set by agreement with VASP."], "caution": "The crystal's structure or ground state is in some doubt; see the notes after the results.", "values": {"band_gap_eV": 2.15, "gap_type": "indirect", "valence_top_at": "Γ", "conduction_bottom_at": "zone-boundary point k = (0, 0.5, 1)", "least_direct_gap_eV": 3.24, "least_direct_gap_at": "zone-boundary point k = (0, 0.5, 1)"}, "structure": {"cell": {"a": 4.17, "c": 19.581}, "sites": [["Li", "3a", 0, 0, 0], ["Pm", "3b", 0, 0, 0.5], ["Se", "6c", 0, 0, 0.2522]], "relaxed_in": "r²SCAN", "starting_structure": "a calculated one from the Alexandria database"}, "ground_state": {"method": "r²SCAN", "program": "our DFT code", "energy_above_hull_meV_per_atom": 0, "band_gap_eV": 1.76, "magnetic_order_without_4f_moments": "none"}, "notes_on_the_results": {"notes": ["The remaining notes are on the crystal's structure and ground state.", "Learned potentials relaxed some other structures of this formula and put them higher, and DFT didn't calculate them, so one may still be lower."]}, "run_times": {"this_property": ["Our DFT code, HSE06 single point with band energies, 2 runs (4 atoms, 108 k-points, bands at 1 k-point): 17 to 18 s each on 16 vCPUs (Intel Xeon)."]}}